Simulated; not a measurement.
{"formula": "Sr6Pd2Zn", "space_group": "P-31m", "property": "optical response and colour of a metal", "method": {"name": "r²SCAN", "program": "dft", "known_error": "In our tests on 21 metals, its reflectance near 633 nm missed the measured one by 4 percentage points in the median, but by 19 to 28 in copper, TiN and AuAl₂, and in an earlier test by 38 in VN."}, "notes": ["The spectrum is that of independent particles, without local fields or spin–orbit coupling. The free electrons' damping isn't calculated, but taken as 0.1 eV. The transitions between bands are smeared by 0.1 eV, and their lifetimes, which would smooth peaks and dips, are left out.", "A reflectance is a flat surface's at normal incidence, and the colour is that of its mirror reflection in daylight. They and ε are means over polarisations. The film is free-standing and has that mean ε, and the sunlight is AM1.5G. The sphere is far smaller than the wavelength, and a value for a range is a mean over photon energy. The dip is the lowest clear local minimum from 390 to 750 nm, and its place is only rough.", "The lowest plasmon is taken as the first energy at which ε₁ rises through zero with an ε₂ under 2, or under 5 if that zero is sharp. The strongest peak of energy loss can lie far higher."], "structure": {"cell": {"a": 7.629, "c": 7.261}, "sites": [["Sr", "6k", 0.3429, 0, 0.2373], ["Pd", "2c", "1/3", "2/3", 0], ["Zn", "1b", 0, 0, 0.5]], "relaxed_in": "r²SCAN", "starting_structure": "a calculated one from the Alexandria database"}, "values": {"unscreened_plasma_energy_of_free_electrons_eV": 1.96, "least_unscreened_plasma_energy_over_polarisations_eV": 1.87, "polarisation_of_plasmon_and_onset": "none, as they are those of the mean ε", "lowest_plasmon_eV": 5.05, "interband_onset_eV": null, "reflectance_percent": {"450 nm": 49, "550 nm": 67, "633 nm": 69, "650 nm": 68}, "permittivity_at_633_nm": {"ε1": -9.2, "ε2": 8.1}, "dip_in_reflectance": {"wavelength_nm": 400, "reflectance_percent": 30}, "interband_ε2": {"0.5 eV": 65, "0.75 eV": 44, "1 eV": 31, "1.25 eV": 19, "1.5 eV": 17, "2 eV": 7.2, "3 eV": 2.9, "5 eV": 1.9}, "plasmonic_quality_−ε1/ε2_at_633_nm": 1.1, "colour_CIELAB": {"L*": 85, "a*": -5, "b*": 15, "C*": 16}, "sunlight_absorbed_by_an_opaque_piece_percent": 38, "daylight_through_a_10_nm_film_percent": 55, "width_of_hyperbolic_range_eV": 0.0, "absorption_of_a_small_sphere_in_water_um2_per_um3": {"400 to 700 nm": 55, "700 to 1350 nm": 7.1}, "mean_interband_ε2_from_800_to_2500_nm": 33}, "ground_state": {"method": "r²SCAN", "program": "dft", "energy_above_hull_meV_per_atom": 53, "magnetic_order": "none"}, "notes_on_the_results": {"notes": ["The free electrons' plasma energy is 1.96 eV (2.0 across c and 1.9 along c). The mean ε₁ first rises through zero at 0.23 eV, but with an ε₂ of 80 that is too damped to count as a plasmon. The lowest zero that is sharp, or has little loss, is the plasmon at 5.05 eV. By axis, the lowest plasmons are: 5.01 eV (a zero at 0.22 eV is too damped) across c and 5.11 eV (a zero at 0.25 eV is too damped) along c.", "Up to 8 eV, the mean ε₂ of the transitions between bands has a local peak of 3.8 at 3.2 eV. It is already over 1 at 0.3 eV, the lowest energy that is looked at, so no onset is given. A clear window, in which it stays under 1 just above the plasmon, is looked for only where the plasmon lies under 5 eV.", "Between 0.5 and 5 eV, a small sphere of it in water absorbs with its most prominent peak at 2.63 eV, where its cross-section for each volume is 97 μm² per μm³ and ε is −3.1 + 2.7i for the polarisation that absorbs most. The sphere's plasmon needs ε₁ near −3.5 and a small ε₂.", "From 6.73 eV to 7.32 eV, ε₁ is negative for one polarisation and positive for another, and that is the widest of several such stretches. But to count as hyperbolic it has to be larger in size than ε₂ in both, and no such range is 0.05 eV wide. Within that stretch it comes nearest at 6.92 eV, where ε is 0.09 + 1.6i across c and −0.13 + 1.6i along c."]}, "run_times": {"this_property": ["r²SCAN single point with independent-particle optics (9 atoms, 192 k-points, 191 bands, k·p interpolation between the k-points): 4.9 min on 4 vCPUs (Intel Xeon)."]}}